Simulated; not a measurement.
{"formula": "La2V2N5", "space_group": "C2/m", "property": "plasma frequency and Fermi velocity", "method": {"name": "r²SCAN", "program": "The DFT code and BoltzTraP2 26.3.1", "known_error": "In our tests on 28 metals, its plasma frequencies missed the measured ones by 13% in the median and were mostly too high, most of all in the magnets Fe and FeSn, at 1.7 and 2.6 times the measured."}, "notes": ["BoltzTraP2 interpolated the bands from 468 irreducible k-points. The sums over the Fermi surface are at 300 K, without spin–orbit coupling. The plasma frequency is Drude's, unscreened. All electrons are taken to have one mean free path λ, which isn't calculated. Correlations that make electrons heavier are left out."], "structure": {"cell": {"a": 10.923, "b": 4.016, "c": 5.833, "beta": 108.75}, "sites": [["La", "4i", 0.4039, 0, 0.6887], ["V", "4i", 0.1619, 0, 0.8924], ["N", "2a", 0, 0, 0], ["N", "4i", 0.1563, 0, 0.5935], ["N", "4i", 0.3403, 0, 0.0595]], "relaxed_in": "r²SCAN", "starting_structure": "a calculated one from the Alexandria database"}, "values": {"plasma_frequency_eV": 2.24, "rms_fermi_velocity_1e5_m_per_s": 2.89, "resistivity_times_mean_free_path_1e-16_ohm_m2": 29.7, "lowest_plasma_frequency_eV": 1.24, "highest_plasma_frequency_eV": 2.8, "resistivity_times_mean_free_path_along_best_axis_1e-16_ohm_m2": 19.7, "resistivity_times_mean_free_path_along_worst_axis_1e-16_ohm_m2": 69.8}, "ground_state": {"method": "r²SCAN", "program": "dft", "energy_above_hull_meV_per_atom": 70, "magnetic_order": "none"}, "notes_on_the_results": {"notes": ["The plasma frequency is 2.80 eV along b, 2.38 along a and 1.24 normal to the ab plane, with a root mean square of 2.24. On their own k-mesh, these sums have 0.31 states per eV and atom at the Fermi level.", "The resistivity times λ is 19.7 × 10⁻¹⁶ Ω m² along b, 28.1 along a and 69.8 normal to the ab plane, with a harmonic mean of 29.7."]}, "run_times": {"this_property": ["r²SCAN single point with band energies, 3 runs (9 atoms, 360 k-points): from 10 s (bands at 186 k-points) to 19 s (bands at 320 k-points) on 16 vCPUs (Intel Xeon), summing to 46 s.", "BoltzTraP2, band interpolation and Boltzmann transport, 2 runs (9 atoms, 2 bands): 3 s (186 irreducible k-points) and 3 s (468 irreducible k-points) on 4 vCPUs (AMD EPYC).", "Together these used 13 vCPU-minutes."]}}